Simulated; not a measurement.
{"series": "Core levels after adsorption of Si2Cl6 on Ru(0001)", "what_changes": "how the surface is ended", "about": "These values are gathered from the members' own records, and the series may have further members that aren't given here. A pair of members is compared in the methods that have both. The methods disagree on it if two put it in opposite orders, each by more than any stated margin, and it's otherwise too close to tell if one is within that margin. Signs are counted likewise. A percentage is null where the mean size is within the margin. Agreement between methods doesn't show that they're right.", "quantities": [{"quantity": "Si 2p3/2 binding energy from the Fermi level, in eV", "methods_and_checks": ["Plane-wave PAW DFT in VASP 6.6.1, as the difference of total energies with and without a core hole, corrected on a surface for the hole's periodic images. Each functional takes the same structure, which r²SCAN+rVV10 in our DFT code relaxed, mostly from a learned potential's proposal. Each element's binding energies are tied to one measured line, so the functionals' agreement on their size shows little, and it's their changes between members that test them. The runs have a frozen core, and on our test molecules r²SCAN's 2p shifts of Al, Si, P and S were on average 6 to 7% larger than all-electron PySCF's, by up to 0.6 eV, and some metals' were off by as large a share or more. A small shift whose initial- and final-state parts nearly cancel can be off by a larger one. A member with unlike atoms of an element gives the sort that its note names. Unless the quantity names an element, that atom can be of another element from one member to the next, as the one that binds comes first. Outside metals each face has its own zero, its vacuum level, so a change of binding energy between faces includes that of their potentials, and spectra wouldn't show it as it stands. Members can differ in their site and coverage, and their own records have the known errors."], "members": [{"member": "bare Ru(0001)", "note": "2p3/2 of Si in Si2Cl6, bonded to 3 Cl and Si; its sort is unchecked against measurements", "r²SCAN": 102.92, "RPBE": 102.67, "PBEsol": 102.63}, {"member": "Ru(0001), with a quarter layer of O in hcp hollows (2×2)", "note": "2p3/2 of Si in Si2Cl6, bonded to 3 Cl and Si, and to O and Ru of the surface; its sort is unchecked against measurements", "r²SCAN": 101.39, "RPBE": 101.33, "PBEsol": 101.33}], "agreement": {"margin": 0.1, "all methods": {"on_each_member's_sign": {"agree": 2, "disagree": 0}, "on_each_pair's_order": {"agree": 1, "disagree": 0}}, "RPBE against r²SCAN": {"on_each_member's_sign": {"agree": 2, "disagree": 0}, "on_each_pair's_order": {"agree": 1, "disagree": 0}, "mean_difference": -0.155, "mean_absolute_difference_as_percent_of_the_mean_size": 0.2, "mean_absolute_difference_in_changes_between_members_as_percent_of_their_mean_size": 12.4}, "PBEsol against r²SCAN": {"on_each_member's_sign": {"agree": 2, "disagree": 0}, "on_each_pair's_order": {"agree": 1, "disagree": 0}, "mean_difference": -0.175, "mean_absolute_difference_as_percent_of_the_mean_size": 0.2, "mean_absolute_difference_in_changes_between_members_as_percent_of_their_mean_size": 15.0}}}, {"quantity": "shift from free Si2Cl6's Si bonded to 3 Cl and Si, in eV", "methods_and_checks": ["Plane-wave PAW DFT in VASP 6.6.1, as the difference of total energies with and without a core hole, corrected on a surface for the hole's periodic images. Each functional takes the same structure, which r²SCAN+rVV10 in our DFT code relaxed, mostly from a learned potential's proposal. Each element's binding energies are tied to one measured line, so the functionals' agreement on their size shows little, and it's their changes between members that test them. The runs have a frozen core, and on our test molecules r²SCAN's 2p shifts of Al, Si, P and S were on average 6 to 7% larger than all-electron PySCF's, by up to 0.6 eV, and some metals' were off by as large a share or more. A small shift whose initial- and final-state parts nearly cancel can be off by a larger one. A member with unlike atoms of an element gives the sort that its note names. Unless the quantity names an element, that atom can be of another element from one member to the next, as the one that binds comes first. Outside metals each face has its own zero, its vacuum level, so a change of binding energy between faces includes that of their potentials, and spectra wouldn't show it as it stands. Members can differ in their site and coverage, and their own records have the known errors."], "members": [{"member": "bare Ru(0001)", "note": "2p3/2 of Si in Si2Cl6, bonded to 3 Cl and Si; counted from free Si2Cl6's Si bonded to 3 Cl and Si; its sort is unchecked against measurements", "r²SCAN": -1.21, "RPBE": -1.41, "PBEsol": -1.24}, {"member": "Ru(0001), with a quarter layer of O in hcp hollows (2×2)", "note": "2p3/2 of Si in Si2Cl6, bonded to 3 Cl and Si, and to O and Ru of the surface; counted from free Si2Cl6's Si bonded to 3 Cl and Si; its sort is unchecked against measurements", "r²SCAN": -2.58, "RPBE": -2.6, "PBEsol": -2.42}], "agreement": {"margin": 0.1, "all methods": {"on_each_member's_sign": {"agree": 2, "disagree": 0}, "on_each_pair's_order": {"agree": 1, "disagree": 0}}, "RPBE against r²SCAN": {"on_each_member's_sign": {"agree": 2, "disagree": 0}, "on_each_pair's_order": {"agree": 1, "disagree": 0}, "mean_difference": -0.11, "mean_absolute_difference_as_percent_of_the_mean_size": 5.8, "mean_absolute_difference_in_changes_between_members_as_percent_of_their_mean_size": 13.1}, "PBEsol against r²SCAN": {"on_each_member's_sign": {"agree": 2, "disagree": 0}, "on_each_pair's_order": {"agree": 1, "disagree": 0}, "mean_difference": 0.065, "mean_absolute_difference_as_percent_of_the_mean_size": 5.0, "mean_absolute_difference_in_changes_between_members_as_percent_of_their_mean_size": 13.9}}}, {"quantity": "Cl 2p3/2 binding energy from the Fermi level, in eV", "methods_and_checks": ["Plane-wave PAW DFT in VASP 6.6.1, as the difference of total energies with and without a core hole, corrected on a surface for the hole's periodic images. Each functional takes the same structure, which r²SCAN+rVV10 in our DFT code relaxed, mostly from a learned potential's proposal. Each element's binding energies are tied to one measured line, so the functionals' agreement on their size shows little, and it's their changes between members that test them. The runs have a frozen core, and on our test molecules r²SCAN's 2p shifts of Al, Si, P and S were on average 6 to 7% larger than all-electron PySCF's, by up to 0.6 eV, and some metals' were off by as large a share or more. A small shift whose initial- and final-state parts nearly cancel can be off by a larger one. A member with unlike atoms of an element gives the sort that its note names. Unless the quantity names an element, that atom can be of another element from one member to the next, as the one that binds comes first. Outside metals each face has its own zero, its vacuum level, so a change of binding energy between faces includes that of their potentials, and spectra wouldn't show it as it stands. Members can differ in their site and coverage, and their own records have the known errors."], "members": [{"member": "bare Ru(0001)", "note": "2p3/2 of Cl in Si2Cl6, bonded to Si, and to Ru of the surface; its sort is unchecked against measurements", "r²SCAN": 200.38, "RPBE": 200.26, "PBEsol": 200.2}, {"member": "Ru(0001), with a quarter layer of O in hcp hollows (2×2)", "note": "2p3/2 of Cl in Si2Cl6, bonded to Si, and to Ru of the surface; the mean of 2 at 198.26 and 1 at 199.04 in r²SCAN; its sort is unchecked against measurements", "r²SCAN": 198.52, "RPBE": 198.56, "PBEsol": 198.58}], "agreement": {"margin": 0.1, "all methods": {"on_each_member's_sign": {"agree": 2, "disagree": 0}, "on_each_pair's_order": {"agree": 1, "disagree": 0}}, "RPBE against r²SCAN": {"on_each_member's_sign": {"agree": 2, "disagree": 0}, "on_each_pair's_order": {"agree": 1, "disagree": 0}, "mean_difference": -0.04, "mean_absolute_difference_as_percent_of_the_mean_size": 0.0, "mean_absolute_difference_in_changes_between_members_as_percent_of_their_mean_size": 8.6}, "PBEsol against r²SCAN": {"on_each_member's_sign": {"agree": 2, "disagree": 0}, "on_each_pair's_order": {"agree": 1, "disagree": 0}, "mean_difference": -0.06, "mean_absolute_difference_as_percent_of_the_mean_size": 0.1, "mean_absolute_difference_in_changes_between_members_as_percent_of_their_mean_size": 12.9}}}, {"quantity": "shift from free Si2Cl6's Cl bonded to Si, in eV", "methods_and_checks": ["Plane-wave PAW DFT in VASP 6.6.1, as the difference of total energies with and without a core hole, corrected on a surface for the hole's periodic images. Each functional takes the same structure, which r²SCAN+rVV10 in our DFT code relaxed, mostly from a learned potential's proposal. Each element's binding energies are tied to one measured line, so the functionals' agreement on their size shows little, and it's their changes between members that test them. The runs have a frozen core, and on our test molecules r²SCAN's 2p shifts of Al, Si, P and S were on average 6 to 7% larger than all-electron PySCF's, by up to 0.6 eV, and some metals' were off by as large a share or more. A small shift whose initial- and final-state parts nearly cancel can be off by a larger one. A member with unlike atoms of an element gives the sort that its note names. Unless the quantity names an element, that atom can be of another element from one member to the next, as the one that binds comes first. Outside metals each face has its own zero, its vacuum level, so a change of binding energy between faces includes that of their potentials, and spectra wouldn't show it as it stands. Members can differ in their site and coverage, and their own records have the known errors."], "members": [{"member": "bare Ru(0001)", "note": "2p3/2 of Cl in Si2Cl6, bonded to Si, and to Ru of the surface; counted from free Si2Cl6's Cl bonded to Si; its sort is unchecked against measurements", "r²SCAN": -1.03, "RPBE": -1.21, "PBEsol": -1.04}, {"member": "Ru(0001), with a quarter layer of O in hcp hollows (2×2)", "note": "2p3/2 of Cl in Si2Cl6, bonded to Si, and to Ru of the surface; the mean of 2 at -2.99 and 1 at -2.20 in r²SCAN; counted from free Si2Cl6's Cl bonded to Si; its sort is unchecked against measurements", "r²SCAN": -2.73, "RPBE": -2.76, "PBEsol": -2.54}], "agreement": {"margin": 0.1, "all methods": {"on_each_member's_sign": {"agree": 2, "disagree": 0}, "on_each_pair's_order": {"agree": 1, "disagree": 0}}, "RPBE against r²SCAN": {"on_each_member's_sign": {"agree": 2, "disagree": 0}, "on_each_pair's_order": {"agree": 1, "disagree": 0}, "mean_difference": -0.105, "mean_absolute_difference_as_percent_of_the_mean_size": 5.6, "mean_absolute_difference_in_changes_between_members_as_percent_of_their_mean_size": 8.8}, "PBEsol against r²SCAN": {"on_each_member's_sign": {"agree": 2, "disagree": 0}, "on_each_pair's_order": {"agree": 1, "disagree": 0}, "mean_difference": 0.09, "mean_absolute_difference_as_percent_of_the_mean_size": 5.3, "mean_absolute_difference_in_changes_between_members_as_percent_of_their_mean_size": 11.8}}}, {"quantity": "shift from the substrate's own line, of a surface atom that the species has changed, in eV", "methods_and_checks": ["Plane-wave PAW DFT in VASP 6.6.1, as the difference of total energies with and without a core hole, corrected on a surface for the hole's periodic images. Each functional takes the same structure, which r²SCAN+rVV10 in our DFT code relaxed, mostly from a learned potential's proposal. Each element's binding energies are tied to one measured line, so the functionals' agreement on their size shows little, and it's their changes between members that test them. The runs have a frozen core, and on our test molecules r²SCAN's 2p shifts of Al, Si, P and S were on average 6 to 7% larger than all-electron PySCF's, by up to 0.6 eV, and some metals' were off by as large a share or more. A small shift whose initial- and final-state parts nearly cancel can be off by a larger one. A member with unlike atoms of an element gives the sort that its note names. Unless the quantity names an element, that atom can be of another element from one member to the next, as the one that binds comes first. Outside metals each face has its own zero, its vacuum level, so a change of binding energy between faces includes that of their potentials, and spectra wouldn't show it as it stands. Members can differ in their site and coverage, and their own records have the known errors."], "members": [{"member": "bare Ru(0001)", "note": "3d5/2 of surface Ru bonded to 9 Ru, and to Cl of the species; its sort is unchecked against measurements", "r²SCAN": -0.31, "RPBE": -0.3, "PBEsol": -0.26}, {"member": "Ru(0001), with a quarter layer of O in hcp hollows (2×2)", "note": "3d5/2 of surface Ru bonded to 9 Ru, and to Cl of the species; its sort is unchecked against measurements", "r²SCAN": -0.31, "RPBE": -0.27, "PBEsol": -0.25}], "agreement": {"margin": 0.1, "all methods": {"on_each_member's_sign": {"agree": 2, "disagree": 0}, "on_each_pair's_order": {"agree": 0, "disagree": 0, "too_close_to_tell": 1}}, "RPBE against r²SCAN": {"on_each_member's_sign": {"agree": 2, "disagree": 0}, "on_each_pair's_order": {"agree": 0, "disagree": 0, "too_close_to_tell": 1}, "mean_difference": 0.025, "mean_absolute_difference_as_percent_of_the_mean_size": 8.1, "mean_absolute_difference_in_changes_between_members_as_percent_of_their_mean_size": null}, "PBEsol against r²SCAN": {"on_each_member's_sign": {"agree": 2, "disagree": 0}, "on_each_pair's_order": {"agree": 0, "disagree": 0, "too_close_to_tell": 1}, "mean_difference": 0.055, "mean_absolute_difference_as_percent_of_the_mean_size": 17.7, "mean_absolute_difference_in_changes_between_members_as_percent_of_their_mean_size": null}}}]}